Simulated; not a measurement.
{"formula": "SrNiSi3", "space_group": "I4mm", "property": "plasma frequency and Fermi velocity", "method": {"name": "r²SCAN", "program": "The DFT code and BoltzTraP2 26.3.1", "known_error": "In our tests on 28 metals, its plasma frequencies missed the measured ones by 13% in the median and were mostly too high, most of all in the magnets Fe and FeSn, at 1.7 and 2.6 times the measured."}, "notes": ["BoltzTraP2 interpolated the bands from 264 irreducible k-points. The sums over the Fermi surface are at 300 K, without spin–orbit coupling. The plasma frequency is Drude's, unscreened. All electrons are taken to have one mean free path λ, which isn't calculated. Correlations that make electrons heavier are left out."], "values": {"plasma_frequency_eV": 4.77, "rms_fermi_velocity_1e5_m_per_s": 6.95, "resistivity_times_mean_free_path_1e-16_ohm_m2": 15.7, "lowest_plasma_frequency_eV": 3.7, "highest_plasma_frequency_eV": 5.22, "resistivity_times_mean_free_path_along_best_axis_1e-16_ohm_m2": 13.8, "resistivity_times_mean_free_path_along_worst_axis_1e-16_ohm_m2": 21.8}, "structure": {"cell": {"a": 4.175, "c": 9.765}, "sites": [["Sr", "2a", 0, 0, 0], ["Ni", "2a", 0, 0, 0.3543], ["Si", "2a", 0, 0, 0.5969], ["Si", "4b", 0, 0.5, 0.2492]], "relaxed_in": "r²SCAN", "starting_structure": "a calculated one from the Materials Project"}, "ground_state": {"method": "r²SCAN", "program": "dft", "energy_above_hull_meV_per_atom": 15, "magnetic_order": "none"}, "notes_on_the_results": {"notes": ["The plasma frequency is 5.22 eV in the ab plane and 3.70 along c, with a root mean square of 4.77.", "The resistivity times λ is 13.8 × 10⁻¹⁶ Ω m² in the ab plane and 21.8 along c, with a harmonic mean of 15.7."]}, "run_times": {"this_property": ["r²SCAN single point with band energies, 3 runs (5 atoms, 512 k-points): from 11 s (bands at 89 k-points) to 28 s (bands at 320 k-points) on 4 vCPUs, summing to 57 s.", "BoltzTraP2, band interpolation and Boltzmann transport, 2 runs (5 atoms, 3 bands): 10 s (264 irreducible k-points) and 11 s (89 irreducible k-points) on 4 vCPUs (AMD EPYC).", "Together these used 5.2 vCPU-minutes."]}}